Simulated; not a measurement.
{"formula": "La6AuN", "space_group": "R-3", "property": "orbital make-up of the electronic states", "method": {"name": "r²SCAN, with Löwdin's projections of the states", "program": "our DFT code", "known_error": "In our tests on 61 crystals, our DFT code and VASP agreed within 0.05 eV on a centre and 1 point on a share nine times in ten, but another choice of orbitals often changes a share by 10 to 60% of itself, and typically moves a centre by 0.1 eV, or by 0.3 for an early metal's d and 0.7 for a metal's p."}, "notes": ["Our DFT code projects the states on free atoms' orbitals, made orthogonal by Löwdin's method, and our own script averages over energy, so counts and shares are approximate.", "A shell's centre is the mean energy of the middle 80% of its filled states, over all its element's atoms, and its marks are the means around their 10% and 90% points. Its count includes its share of the bonds, so a formally empty shell has one too.", "What a shell has below the lowest energy that is counted, as in the 2s bands of N, O and F, is left out, so its count can be short.", "Energies are from the Fermi level, and states are counted down to −12 eV. A shell may have gaps between its marks, so its centre is a mean and needn't be a level. Weight in a distant band can pull a mark far out, and the centre too.", "Densities of states are of both spins, and are converged to about 5%, except beside narrow peaks and in dips. Those at the Fermi level are averaged over about 0.1 eV, so beside a steep edge they take in its tail.", "The rest of the states lies in shells that aren't named, such as most elements' outer s, or in no orbital, as between the atoms. Most metals' empty p shells aren't projected on, so their neighbours' counts and shares take in part of that weight.", "The d shell of La is wide enough to take in part of the neighbours' states, so its weight in the filled states and at the Fermi level can be too high.", "The f shell of La is empty in the free atom, so its count is mixed in from other states, and its weight in the filled states and at the Fermi level depends much on the projection.", "These states are calculated without spin–orbit coupling, which would split Au 5d."], "caution": "The crystal's structure or ground state is in some doubt; see the notes after the results.", "structure": {"cell": {"a": 6.827, "c": 19.518}, "sites": [["La", "18f", 0.016, 0.366, 0.0925], ["Au", "3a", 0, 0, 0], ["N", "3b", 0, 0, 0.5]], "relaxed_in": "r²SCAN", "starting_structure": "a calculated one from the Alexandria database"}, "values": {"filled_shells": {"La 5d": {"electrons_per_atom": 2.0, "centre_eV": -1.25, "lower_mark_eV": -4.0, "upper_mark_eV": -0.2}, "La 4f": {"electrons_per_atom": 0.1, "centre_eV": -1.48, "lower_mark_eV": -4.2, "upper_mark_eV": -0.2}, "Au 5d": {"electrons_per_atom": 9.4, "centre_eV": -5.3, "lower_mark_eV": -5.3, "upper_mark_eV": -5.2}, "N 2p": {"electrons_per_atom": 3.9, "centre_eV": -3.34, "lower_mark_eV": -3.6, "upper_mark_eV": -2.4}}, "states_at_the_fermi_level_per_eV_per_atom": 0.69, "mean_states_per_eV_per_atom_in_ranges_from_the_fermi_level": {"−1.5 to 0 eV": 1.01, "−0.3 to 0 eV": 0.86, "0 to 0.3 eV": 0.96, "0 to 1.5 eV": 1.46}, "shares_at_the_fermi_level_percent": {"La 5d": 78, "La 4f": 7, "N 2p": 1, "Au 5d": 1, "the rest": 13}, "states_at_the_fermi_level_per_eV_per_atom_of_its_element": {"La 5d": 0.72, "La 4f": 0.066, "Au 5d": 0.048, "N 2p": 0.056}}, "ground_state": {"method": "r²SCAN", "program": "our DFT code", "energy_above_hull_meV_per_atom": 90, "magnetic_order": "ferromagnetic"}, "notes_on_the_results": {"notes": ["Within 1.5 eV of the Fermi level the density of states, per eV and atom and averaged over about 0.1 eV, is highest (1.98) at +1.25 eV. Within 1.5 eV of the Fermi level it is lowest (0.60) at the lower end of that range.", "The remaining notes are on the crystal's structure and ground state.", "DFT often gives a metal weak moments that the real one lacks, so this one's may not be real."]}, "run_times": {"this_property": ["Our DFT code, r²SCAN single point with density of states, 2 runs (8 atoms, 7×7×7 k-mesh, 12×12×12 k-mesh for the density of states, spin-polarised): 48 s to 2.0 min each on 16 vCPUs."]}}